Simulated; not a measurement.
{"formula": "InSe3", "space_group": "P1", "property": "lattice thermal conductivity", "of": {"temperature_K": 300}, "method": {"name": "the phonons' Boltzmann equation with three-phonon, four-phonon and isotope scattering, and wave-like tunnelling between branches, on forces from r²SCAN+rVV10", "program": "The DFT code, phono3py 4.13 and FourPhonon 1.3, with our own scripts for the force constants", "known_error": "In our test of r²SCAN+rVV10 near 300 K on 14 crystals of layers or chains, and none of molecules, it was typically a factor of 1.4 from the measured value, and mostly too high."}, "notes": ["The conductivity is a mean over directions, for the perfect lattice as it is at 0 K, whether or not that survives to this temperature.", "The force constants were fitted to the forces in 296 randomly displaced supercells, with Born charges found by perturbation theory with r²SCAN.", "Across weak bonds the value is the least sure: in three layered crystals, other random supercells moved it by 11 to 24%, and the ratio of the best direction to the worst by up to 37%.", "The strongest bonds set the cubic forces' share, which says little of a loosely held atom.", "The carriers' medians are weighted by the heat that each mode carries, and that of the free path needn't be the product of the other two. These medians follow whichever modes still carry the heat, so more scattering can raise them.", "The carriers' speed along a direction is only its part that way, and the figures that name no direction are of the mean.", "Branches are counted from the lowest at each wavevector.", "The phonons' mesh has 1,377 wavevectors, and a listed mode's share of the heat is that of all its equivalent wavevectors together. The modes nearest Γ also stand for the longer waves that the mesh misses, so their shares, and those of the lowest frequencies, depend on the mesh.", "Tunnelling between branches is in the conductivity, and is left out of the shares of the heat and of the medians.", "An element's sites are numbered in the order in which the structure lists them.", "Wavevectors q are in the reciprocal axes of the conventional cell."], "caution": "The crystal's structure or ground state is in some doubt; see the notes after the results.", "values": {"conductivity_W_per_m_K": 1.4, "conductivity_by_axis_W_per_m_K": {"a": 2.2, "b": 0.73, "c": 1.1}, "principal_conductivities_W_per_m_K": [0.61, 1.3, 2.3], "isotopically_pure_conductivity_W_per_m_K": 1.4, "conductivity_in_100_nm_grains_W_per_m_K": 1.1, "conductivity_by_axis_within_one_100_nm_grain_W_per_m_K": {"a": 1.7, "b": 0.53, "c": 0.78}, "frequency_below_which_heat_is_carried_in_100_nm_grains_cm-1": {"50%": 32, "90%": 73}, "percent_of_heat_by_the_lowest_three_branches_in_100_nm_grains": 72, "lattice_thermal_diffusivity_mm2_per_s": 1.0, "isochoric_heat_capacity_MJ_per_m3_K": 1.38, "heat_carriers": {"median_free_path_nm": 22, "median_speed_km_per_s": 1.4, "median_lifetime_ps": 13, "percent_of_heat_capacity_that_carries_half_the_heat": 1.4}, "heat_carriers_along_the_best_direction": {"median_speed_km_per_s": 1.2, "median_lifetime_ps": 13, "percent_of_heat_capacity_that_carries_half_the_heat": 1.3}, "heat_carriers_along_the_worst_direction": {"median_speed_km_per_s": 1.0, "median_lifetime_ps": 22, "percent_of_heat_capacity_that_carries_half_the_heat": 0.21}, "frequency_below_which_heat_is_carried_cm-1": {"50%": 27, "90%": 66}, "percent_of_heat_by_frequency_cm-1": {"0 to 10": 10, "10 to 20": 22, "20 to 30": 23, "30 to 40": 17, "40 to 50": 10, "50 to 60": 5, "60 to 70": 4, "70 to 80": 3, "80 to 90": 2, "over 90": 3}, "percent_of_heat_by_branch": {"1": 27, "2": 28, "3": 24, "4": 4, "5": 3, "6": 3, "7 to 24": 12}, "modes_that_carry_the_most_heat": [{"branch": 3, "at": "q = (1/17, 0, 0)", "equivalent_wavevectors": 2, "frequency_cm-1": 16, "speed_km_per_s": 3.2, "lifetime_ps": 71, "percent_of_heat": 2.5}, {"branch": 2, "at": "q = (1/17, 0, 0)", "equivalent_wavevectors": 2, "frequency_cm-1": 8, "speed_km_per_s": 1.7, "lifetime_ps": 110, "percent_of_heat": 1.2}, {"branch": 3, "at": "q = (0, 0, 1/9)", "equivalent_wavevectors": 2, "frequency_cm-1": 15, "speed_km_per_s": 3.3, "lifetime_ps": 30, "percent_of_heat": 1.1}, {"branch": 1, "at": "q = (1/17, 0, 0)", "equivalent_wavevectors": 2, "frequency_cm-1": 6, "speed_km_per_s": 1.5, "lifetime_ps": 140, "percent_of_heat": 1.1}, {"branch": 3, "at": "q = (1/17, 0, 1/9)", "equivalent_wavevectors": 2, "frequency_cm-1": 22, "speed_km_per_s": 3.0, "lifetime_ps": 38, "percent_of_heat": 1.1}, {"branch": 2, "at": "q = (0, 1/9, 0)", "equivalent_wavevectors": 2, "frequency_cm-1": 8, "speed_km_per_s": 1.9, "lifetime_ps": 78, "percent_of_heat": 1.1}, {"branch": 3, "at": "q = (1/17, 1/9, 0)", "equivalent_wavevectors": 2, "frequency_cm-1": 17, "speed_km_per_s": 2.9, "lifetime_ps": 38, "percent_of_heat": 1.1}, {"branch": 2, "at": "q = (0, 0, 1/9)", "equivalent_wavevectors": 2, "frequency_cm-1": 8, "speed_km_per_s": 1.7, "lifetime_ps": 91, "percent_of_heat": 1.0}], "heat_capacity_weighted_anharmonic_linewidth_percent_of_frequency": 1.9, "cubic_forces_at_classical_thermal_displacements_percent_of_harmonic": 20, "four_phonon_percent_of_heat_carrying_phonons_scattering": 8, "tunnelling_percent_of_conductivity": 4}, "structure": {"cell": {"a": 4.102, "b": 7.622, "c": 8.078, "alpha": 67.22, "beta": 84, "gamma": 81}, "sites": [["In", "1a", 0, 0, 0], ["In", "1a", 0.4339, 0.4613, 0.7293], ["Se", "1a", 0.2597, 0.8247, 0.5396], ["Se", "1a", 0.4144, 0.5359, 0.2465], ["Se", "1a", 0.4706, 0.2672, 0.5252], ["Se", "1a", 0.5559, 0.9015, 0.8641], ["Se", "1a", 0.9059, 0.3609, 0.9621], ["Se", "1a", 0.9793, 0.7258, 0.347]], "relaxed_in": "r²SCAN+rVV10", "starting_structure": "a calculated one from the Alexandria database"}, "ground_state": {"method": "r²SCAN+rVV10", "program": "dft", "energy_above_hull_meV_per_atom": 85, "magnetic_order": "none"}, "notes_on_the_results": {"notes": ["The direction of the lowest principal value lies 24° from b.", "The conductivity would be 10% higher without four-phonon scattering, and 3% lower in the relaxation-time approximation.", "Our own correction for the longest sound waves, which phono3py's mesh samples poorly, gives 9% of the conductivity.", "The grains' walls are taken to scatter every phonon. The conductivity in grains includes 0.06 W/(m K) of tunnelling, which was calculated again with the walls' scattering added to the modes' widths. The values by axis within one grain include tunnelling.", "Tunnelling isn't calculated again for the mean values without four-phonon scattering and with one isotope of each element, but is held at 0.06 W/(m K).", "By the fitted force constants, the lowest optical mode at Γ is 43 cm⁻¹, with 54% of its kinetic energy on Se (27% on Se4) and 46% on In (33% on In1 and 13% on In2); and the lowest mode of the waves that double the cell, at q = (0, 1/2, 1/2), is 16 cm⁻¹, with 65% of its kinetic energy on Se (12% on Se3 and 12% on Se5) and 35% on In (18% on In1 and 17% on In2). Under 40 cm⁻¹ the fit can be off by tens of cm⁻¹, and can hide a weak instability. A mode can be low because its atoms are heavy, so these shares needn't show which atom is held most loosely.", "A separate calculation of its harmonic spectrum, by frozen waves, found no imaginary mode at its own wavevectors.", "The remaining notes are on the crystal's structure and ground state.", "Another structure of this formula, one from Alexandria in space group P1 too but with its atoms arranged differently, lies 22 meV per atom below the crystal.", "At its size, the gap in r²SCAN+rVV10 is typically 20 to 40% too narrow, by our tests, and can be under half the real one."]}, "run_times": {"this_property": ["Drawing of randomly displaced supercells: 2 s on 4 vCPUs (AMD EPYC).", "r²SCAN+rVV10 single point, 224 runs: from 6 s (24 atoms, 12 k-points) to 30 s (40 atoms, 18 k-points) on 16 vCPUs (AMD EPYC), summing to 47 min.", "r²SCAN+rVV10 single point, 76 runs (24 atoms): from 12 s to 23 s (both of those: 2×2×2 k-mesh) on 4 vCPUs (AMD EPYC), summing to 22 min.", "r²SCAN DFPT permittivity and Born charges with their ground state (8 atoms, 96 k-points, further k-points of its own for the field's response): 89 s on 16 vCPUs (AMD EPYC).", "phono3py and FourPhonon, phonon Boltzmann transport with three-phonon scattering and randomly sampled four-phonon processes, after a fit of force constants to given forces (8 atoms, 1,377 three-phonon q-points): 15 min on 16 vCPUs (AMD EPYC).", "Together these used 18 vCPU-hours."]}}